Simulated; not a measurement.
{"formula": "Mg2Pb", "space_group": "Fm-3m", "property": "the band gap in the modified Becke–Johnson potential, a semilocal stand-in for a hybrid", "method": {"name": "the mBJ potential, starting from the crystal as relaxed in r²SCAN", "program": "VASP 6.6.1", "run_in": "mBJ", "in_general": "Tran and Blaha's potential (2009) is made for gaps. It is self-consistent on the ground state's structure and magnetic order, without spin–orbit coupling. In our tests against measured gaps, it erred by 0.2 eV without bias for 29 common s–p semiconductors, where r²SCAN was 0.55 too low. mBJ averaged 0.7 too low for wide-gap insulators, 0.4 for empty d shells and 1.3 for copper(I). Open d shells can be far off. VASP gives the potential and its levels, and our own scripts find the band edges.", "caveats": ["The authors of mBJ fitted its two parameters to the measured band gaps of 23 solids, and this crystal may have been among them."]}, "values": {"band_gap_in_mBJ_in_eV": 0.4, "excess_of_the_least_direct_gap_over_the_band_gap_in_mBJ_in_eV": 0.29}, "structure": {"cell": {"a": 6.828}, "sites": [["Mg", "8c", 0.25, 0.25, 0.25], ["Pb", "4a", 0, 0, 0]], "relaxed_in": "r²SCAN", "starting_structure": "a measured one from the Crystallography Open Database"}, "notes_on_the_results": {"notes": ["Band gap in mBJ, by VASP, on the structure that r²SCAN gave: 0.40 eV, indirect, from Γ to X. The least direct gap is 0.69 eV, at Γ.", "The potential's strength c, which follows from the cell's mean of |∇ρ|/ρ, is 1.11. Becke and Johnson's own potential has c = 1.", "Band gap in r²SCAN itself, by our DFT code in the ground state: 0.26 eV, indirect, from Γ to X."]}, "run_times": {"this_calculation": ["VASP, mBJ ground state and band-edge search (3 atoms, 6×6×6 k-mesh): 65 s on 16 vCPUs (AMD EPYC)."]}}